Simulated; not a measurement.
{"formula": "Mg5Cu2Ga5", "space_group": "C2/m", "property": "plasma frequency and Fermi velocity", "method": {"name": "r²SCAN", "program": "The DFT code and BoltzTraP2 26.3.1", "known_error": "In our tests on 28 metals, its plasma frequencies missed the measured ones by 13% in the median and were mostly too high, most of all in the magnets Fe and FeSn, at 1.7 and 2.6 times the measured."}, "notes": ["BoltzTraP2 interpolated the bands from 5539 irreducible k-points. The sums over the Fermi surface are at 300 K, without spin–orbit coupling. The plasma frequency is Drude's, unscreened. All electrons are taken to have one mean free path λ, which isn't calculated. Correlations that make electrons heavier are left out."], "values": {"plasma_frequency_eV": 6.4, "rms_fermi_velocity_1e5_m_per_s": 9.59, "resistivity_times_mean_free_path_1e-16_ohm_m2": 12.2, "lowest_plasma_frequency_eV": 5.71, "highest_plasma_frequency_eV": 7.12, "resistivity_times_mean_free_path_along_best_axis_1e-16_ohm_m2": 10.3, "resistivity_times_mean_free_path_along_worst_axis_1e-16_ohm_m2": 14.7}, "structure": {"cell": {"a": 14.01, "b": 4.235, "c": 9.393, "beta": 130.74}, "sites": [["Mg", "2a", 0, 0, 0], ["Mg", "4i", 0.1115, 0, 0.4134], ["Mg", "4i", 0.1791, 0, 0.8257], ["Cu", "4i", 0.3494, 0, 0.7696], ["Ga", "2d", 0, 0.5, 0.5], ["Ga", "4i", 0.2629, 0, 0.3168], ["Ga", "4i", 0.4409, 0, 0.1426]], "relaxed_in": "r²SCAN", "starting_structure": "a calculated one from the Alexandria database"}, "ground_state": {"method": "r²SCAN", "program": "dft", "energy_above_hull_meV_per_atom": 62, "magnetic_order": "none"}, "notes_on_the_results": {"notes": ["The plasma frequency is 7.12 eV at 12° from the normal to the ab plane, 6.30 along b and 5.71 at 12° from a, with a root mean square of 6.40. On their own k-mesh, these sums have 0.30 states per eV and atom at the Fermi level.", "The resistivity times λ is 10.3 × 10⁻¹⁶ Ω m² at 11° from the normal to the ab plane, 12.6 along b and 14.7 at 11° from a, with a harmonic mean of 12.2."]}, "run_times": {"this_property": ["r²SCAN single point with band energies, 13 runs (12 atoms, 225 k-points): from 12 s (bands at 104 k-points) to 43 s (bands at 1,385 k-points) on 16 vCPUs (AMD EPYC), summing to 6.3 min.", "BoltzTraP2, band interpolation and Boltzmann transport, 4 runs (12 atoms, 8 bands): from 17 s (104 irreducible k-points) to 41 s (1,968 irreducible k-points) on 4 vCPUs (AMD EPYC), summing to 99 s.", "BoltzTraP2, band interpolation and Boltzmann transport (12 atoms, 8 bands, 5,539 irreducible k-points): 76 s on 32 vCPUs (Intel Xeon).", "Together these used 2.5 vCPU-hours."]}}